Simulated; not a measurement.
{"material": "amorphous SiO₂/largely crystalline HfO₂ with an oxide layer of Sm, at 10.9×10¹⁴ cations/cm²", "family": "thinner and thicker dipole layers between amorphous silica and largely crystalline hafnia", "design": {"dopant": "Sm", "codopant": null, "share": 50, "cations": 12}, "added_cations_1e14_per_cm2": {"Sm": 10.88}, "method": "Learned potentials made this structure. NEP89 quenched the two films, and PET-MAD relaxed them, and then, with every mass set to 25 u, melted the middle of the stack at 5000 K, held it at 3200 K for 4.5 ps, cooled it to 1400 K in 9 ps and then to 100 K, and relaxed it. r²SCAN in our DFT code at 500 eV (PAW, Γ point, dipole correction) then relaxed it for up to 12 steps, towards 0.12 eV/Å. Atoms tagged 0 stayed where the potentials put them, and those tagged 2 moved as one body. The undoped stacks' and crystalline oxides' values were calculated beforehand in our DFT code, with the same PAW files. A threshold shift is the vacuum step of a blank, which is the same stack with a layer of HfO₂, less this stack's. The learned potential is poor for open 4f shells, so it melted Y in place of Sm, and only the DFT relaxation tells the two apart. There Sm is trivalent, with its 4f electrons held in the core, so their levels are left out of the gap. The blank's layer has as many cations as this one. What HSE06 adds to the blank is taken from a blank with eight. No cell was tested for whether bonds still join the silica to the hafnia.", "check_against_measurements": "At this dose the method failed its check. With La, Al and Y, mean shifts from the blank were 0.37 V off, where predicting no shift gives 0.29, though the three came out in the measured order. From the stack with no layer, which wasn't the check's zero, they were 0.20 V off. The measured values were interpolated or scaled from other doses, and the other elements and quantities are unchecked at this one. No measured shift was compared for Sm.", "limits": "There is no silicon channel, gate metal or fixed charge, and the layer was put at the interface by hand. The potentials have no explicit long-range electrostatics. PET-MAD's energies favour large dipoles more than r²SCAN's do, so it probably exaggerates differences between layers. The slab's free faces can set its gap. The melt's height is fixed by an assumed volume for each oxide, which the added thickness mostly repeats.", "note": "This is one small glass. Its step scatters from glass to glass by 0.6 to 1.2 V, depending on the layer, so only the mean of many is a prediction. A state's shares are as our DFT code divides it among the atoms, and another division would give other shares.", "caution": "Some of these results are doubtful; see the notes after them.", "zero_of_the_shifts": "The blank only adds HfO₂ to HfO₂, which should shift nothing, yet its vacuum step lies 0.41 ± 0.05 V from that of the stack with no layer, for an unknown cause. So the zero of these shifts is unsure by about that much, and those from the blank were mostly more negative than the measured ones.", "threshold_shift_of_all_cells_V": {"mean": -0.687, "standard_error": 0.083, "cells": 125, "mean_from_the_stack_with_no_layer": -0.275}, "r2SCAN": {"vacuum_step_hafnia_less_silica_eV": 0.112, "slab_gap_eV": 3.469, "highest_filled_state_shares": {"O": 0.96, "Si": 0.0, "Hf": 0.04, "Sm": 0.0}, "lowest_empty_state_shares": {"O": 0.62, "Si": 0.36, "Hf": 0.0, "Sm": 0.02}, "threshold_shift_V": -1.548, "largest_force_left_eV_per_angstrom": 0.071, "dopants": {"Sm": {"effective_coordination_number": 5.45, "oxygen_bond_angstrom": 2.328, "share_of_its_oxygens_on_Si": 0.5, "share_of_its_oxygens_on_Hf": 0.54}}, "Si_O_Si_bridges": 37, "oxygens_on_one_Si": 21, "O_O_bonds": 0}, "structure_from_the_learned_potentials": {"cell_angstrom": [10.5, 10.5, 31.0], "elements": "O O O O Si O Si O O O O O Si O O Si Si Si O Si Si O O O Si O Si O O Si O O O Si O O O O O Si Si O O Si O O O O O Si Si O O O O O O Si Si O Si O O O Si Si O O Si O O Si O Hf Hf O O O O O O O O O O O O Hf O O Hf Hf O O O Hf Hf O O Hf O Hf Hf O Hf Hf Hf Hf O O Hf O Hf O O O O O O O O O O Hf O O O O Hf Hf Hf Hf O O O O Hf O Hf O O Hf O O Sm O O Sm O O Sm O O O Sm Sm Sm Sm Sm O Sm O O O Sm O Sm Sm O O O O O O", "tags": "010011110010000101000110111100010010000011101100100010111111000110101101212112222211122112221222111211121121112222121111211121222112122222212111111111111111111111111111111111", "positions_angstrom": [[7.958, 3.794, 7.817], [6.115, 8.759, 10.325], [5.118, 6.359, 5.517], [9.864, 5.05, 6.266], [2.999, 9.438, 9.796], [0.949, 3.144, 10.103], [4.434, 3.7, 10.383], [4.575, 10.463, 12.083], [9.252, 0.925, 7.969], [0.346, 1.408, 5.836], [6.249, 2.505, 13.736], [6.62, 9.999, 7.831], [1.799, 3.466, 8.78], [5.679, 4.941, 7.606], [5.818, 0.955, 5.658], [9.455, 4.419, 14.17], [1.825, 1.175, 6.513], [5.01, 8.963, 11.588], [1.164, 7.209, 6.724], [4.845, 2.131, 6.209], [5.746, 4.946, 5.973], [7.564, 0.795, 14.995], [9.917, 0.432, 10.504], [1.703, 10.051, 6.519], [3.362, 1.003, 11.691], [2.108, 4.981, 12.822], [5.708, 3.896, 14.413], [6.269, 5.046, 13.447], [5.318, 7.782, 7.847], [0.31, 5.913, 7.298], [3.46, 8.271, 6.172], [4.098, 2.325, 11.149], [8.858, 8.914, 8.998], [5.643, 9.071, 8.78], [3.59, 8.387, 10.922], [2.117, 8.838, 8.597], [7.311, 4.863, 5.508], [4.976, 3.59, 5.457], [1.847, 2.175, 7.801], [2.095, 8.552, 6.999], [9.511, 7.428, 9.684], [2.148, 9.41, 15.146], [7.305, 9.64, 17.024], [9.296, 1.217, 6.339], [8.722, 1.668, 12.698], [3.356, 3.865, 9.195], [4.357, 10.012, 9.098], [9.771, 6.56, 8.324], [8.434, 6.712, 10.652], [6.4, 3.652, 8.29], [5.002, 7.804, 6.247], [8.697, 2.614, 5.763], [0.329, 7.574, 10.597], [8.28, 0.032, 5.79], [8.837, 5.897, 13.675], [9.019, 9.124, 15.034], [4.4, 4.953, 11.448], [9.338, 10.412, 9.189], [8.392, 10.277, 15.915], [10.245, 4.022, 12.832], [6.719, 10.214, 6.194], [3.318, 1.574, 5.935], [5.481, 2.404, 7.719], [2.328, 1.361, 12.886], [1.503, 8.004, 15.55], [8.514, 4.124, 6.321], [2.403, 0.243, 10.567], [6.064, 8.851, 5.569], [7.775, 1.97, 13.924], [5.721, 8.198, 12.8], [1.253, 4.799, 8.031], [3.708, 5.152, 12.921], [6.24, 2.454, 23.719], [2.392, 9.874, 19.625], [7.705, 2.451, 25.112], [4.776, 10.17, 15.472], [0.393, 9.811, 19.865], [0.987, 5.954, 23.723], [0.987, 9.458, 23.719], [0.99, 2.457, 23.729], [8.963, 9.467, 23.522], [3.751, 7.708, 25.478], [6.047, 9.549, 19.198], [9.87, 3.766, 21.569], [8.56, 3.206, 14.796], [6.557, 4.199, 25.541], [3.714, 9.468, 23.523], [8.823, 4.776, 19.96], [4.31, 3.007, 19.359], [3.749, 4.206, 25.489], [5.127, 7.702, 24.013], [7.709, 5.951, 25.111], [2.116, 7.92, 18.896], [1.312, 7.707, 25.531], [8.965, 2.455, 23.53], [5.121, 0.704, 24.011], [5.557, 5.907, 20.883], [4.046, 3.924, 14.056], [8.583, 8.755, 19.761], [10.371, 0.707, 24.014], [5.055, 0.934, 21.844], [5.142, 0.148, 17.367], [5.631, 9.6, 21.149], [6.562, 7.702, 25.537], [6.75, 7.696, 17.905], [3.872, 2.587, 21.303], [7.71, 9.456, 25.108], [0.704, 2.322, 20.678], [10.211, 0.866, 21.932], [0.844, 7.124, 14.314], [2.459, 5.954, 25.108], [6.236, 9.453, 23.723], [2.458, 2.455, 25.117], [8.997, 4.206, 25.485], [8.576, 6.898, 17.769], [1.305, 0.704, 25.54], [2.1, 3.732, 21.314], [5.594, 6.058, 18.689], [1.049, 2.663, 18.692], [7.237, 3.464, 20.567], [8.996, 0.703, 25.486], [3.778, 9.199, 20.726], [4.996, 4.234, 21.89], [2.93, 2.75, 17.851], [6.554, 0.704, 25.537], [3.205, 0.377, 18.119], [3.747, 0.707, 25.485], [1.309, 4.208, 25.543], [10.374, 7.707, 24.009], [8.257, 2.15, 21.566], [9.549, 9.434, 21.375], [10.373, 4.204, 24.017], [9.292, 1.937, 19.814], [8.964, 5.957, 23.526], [9.001, 7.708, 25.479], [3.717, 5.952, 23.525], [2.458, 9.459, 25.107], [3.714, 2.459, 23.531], [5.121, 4.2, 24.016], [2.394, 1.193, 20.739], [6.238, 5.95, 23.726], [3.548, 6.675, 18.207], [3.572, 6.134, 20.226], [7.509, 6.115, 20.442], [0.418, 6.255, 12.337], [0.053, 7.767, 21.852], [10.364, 4.771, 15.504], [1.681, 5.934, 21.312], [0.354, 7.95, 16.693], [8.486, 4.026, 18.112], [2.161, 4.932, 15.311], [1.724, 2.681, 16.049], [6.006, 3.704, 9.864], [3.902, 6.484, 13.768], [10.027, 2.831, 17.035], [4.784, 7.994, 15.109], [10.351, 7.72, 18.807], [9.038, 7.095, 15.64], [2.984, 0.924, 15.048], [0.132, 5.75, 19.764], [7.055, 6.506, 12.27], [2.714, 6.997, 16.151], [5.593, 7.669, 21.848], [4.3, 1.978, 16.602], [8.079, 0.283, 18.881], [7.648, 0.221, 21.253], [0.198, 2.063, 11.793], [6.232, 3.622, 17.996], [6.496, 1.494, 18.046], [5.982, 4.136, 15.956], [4.7, 8.215, 17.429], [3.061, 4.759, 17.439], [6.708, 7.266, 15.94], [9.336, 0.714, 16.912]]}, "structure_after_r2SCAN": {"cell_angstrom": [10.5, 10.5, 31.0], "elements": "O O O O Si O Si O O O O O Si O O Si Si Si O Si Si O O O Si O Si O O Si O O O Si O O O O O Si Si O O Si O O O O O Si Si O O O O O O Si Si O Si O O O Si Si O O Si O O Si O Hf Hf O O O O O O O O O O O O Hf O O Hf Hf O O O Hf Hf O O Hf O Hf Hf O Hf Hf Hf Hf O O Hf O Hf O O O O O O O O O O Hf O O O O Hf Hf Hf Hf O O O O Hf O Hf O O Hf O O Sm O O Sm O O Sm O O O Sm Sm Sm Sm Sm O Sm O O O Sm O Sm Sm O O O O O O", "tags": "010011110010000101000110111100010010000011101100100010111111000110101101212112222211122112221222111211121121112222121111211121222112122222212111111111111111111111111111111111", "positions_angstrom": [[7.958, 3.794, 7.817], [6.091, 8.714, 10.322], [5.118, 6.359, 5.517], [9.864, 5.05, 6.266], [2.98, 9.457, 9.79], [0.939, 3.146, 10.075], [4.423, 3.73, 10.342], [4.568, 10.496, 12.028], [9.252, 0.925, 7.969], [0.346, 1.408, 5.836], [6.037, 2.403, 13.694], [6.62, 9.999, 7.831], [1.799, 3.466, 8.78], [5.679, 4.941, 7.606], [5.818, 0.955, 5.658], [9.251, 4.446, 14.088], [1.825, 1.175, 6.513], [4.966, 8.982, 11.577], [1.164, 7.209, 6.724], [4.845, 2.131, 6.209], [5.746, 4.946, 5.973], [7.456, 0.764, 14.88], [9.908, 0.403, 10.506], [1.703, 10.051, 6.519], [3.36, 1.044, 11.642], [1.987, 4.971, 12.566], [5.535, 3.846, 14.275], [6.191, 4.905, 13.275], [5.318, 7.782, 7.847], [0.31, 5.913, 7.298], [3.46, 8.271, 6.172], [4.118, 2.353, 11.102], [8.858, 8.914, 8.998], [5.643, 9.071, 8.78], [3.553, 8.406, 10.914], [2.117, 8.838, 8.597], [7.311, 4.863, 5.508], [4.976, 3.59, 5.457], [1.847, 2.175, 7.801], [2.095, 8.552, 6.999], [9.573, 7.481, 9.654], [2.064, 9.425, 15.04], [7.359, 9.596, 16.925], [9.296, 1.217, 6.339], [8.52, 1.699, 12.561], [3.364, 3.864, 9.14], [4.357, 10.012, 9.098], [9.771, 6.56, 8.324], [8.608, 6.698, 10.681], [6.4, 3.652, 8.29], [5.002, 7.804, 6.247], [8.697, 2.614, 5.763], [0.412, 7.738, 10.48], [8.28, 0.032, 5.79], [8.651, 5.908, 13.558], [8.986, 9.165, 14.823], [4.363, 5.025, 11.349], [9.335, 10.409, 9.188], [8.354, 10.272, 15.767], [10.12, 4.044, 12.81], [6.719, 10.214, 6.194], [3.318, 1.574, 5.935], [5.481, 2.404, 7.719], [2.322, 1.397, 12.817], [1.393, 8.065, 15.54], [8.514, 4.124, 6.321], [2.406, 0.288, 10.513], [6.064, 8.851, 5.569], [7.602, 1.953, 13.821], [5.614, 8.174, 12.78], [1.253, 4.799, 8.031], [3.56, 5.13, 12.793], [6.013, 2.516, 23.644], [2.208, 9.984, 19.566], [7.477, 2.514, 25.036], [4.725, 10.251, 15.496], [0.158, 9.944, 19.766], [0.76, 6.017, 23.647], [0.76, 9.521, 23.643], [0.762, 2.52, 23.653], [8.735, 9.53, 23.446], [3.524, 7.77, 25.402], [5.992, 9.63, 19.116], [9.692, 3.837, 21.584], [8.352, 3.218, 14.676], [6.33, 4.262, 25.466], [3.487, 9.531, 23.447], [8.69, 4.786, 19.877], [4.147, 3.0, 19.339], [3.522, 4.268, 25.413], [4.9, 7.765, 23.937], [7.482, 6.013, 25.035], [2.009, 7.964, 18.966], [1.085, 7.769, 25.455], [8.738, 2.517, 23.454], [4.894, 0.767, 23.936], [5.527, 5.924, 20.876], [3.892, 3.86, 13.861], [8.361, 8.764, 19.778], [10.144, 0.77, 23.938], [4.903, 0.988, 21.781], [5.022, 0.189, 17.401], [5.535, 9.67, 21.071], [6.335, 7.764, 25.462], [6.669, 7.754, 17.952], [3.705, 2.622, 21.267], [7.482, 9.518, 25.032], [0.544, 2.412, 20.663], [10.009, 0.95, 21.852], [0.805, 7.093, 14.33], [2.232, 6.017, 25.032], [6.009, 9.516, 23.647], [2.231, 2.518, 25.041], [8.77, 4.268, 25.41], [8.443, 6.877, 17.774], [1.078, 0.767, 25.465], [1.949, 3.778, 21.271], [5.515, 6.13, 18.678], [0.944, 2.68, 18.673], [7.019, 3.6, 20.547], [8.769, 0.766, 25.411], [3.697, 9.358, 20.567], [4.803, 4.278, 21.846], [2.784, 2.862, 17.831], [6.327, 0.767, 25.461], [3.027, 0.409, 18.025], [3.52, 0.77, 25.409], [1.081, 4.271, 25.467], [10.147, 7.77, 23.934], [8.059, 2.264, 21.509], [9.352, 9.505, 21.331], [10.146, 4.266, 23.941], [9.128, 2.204, 19.745], [8.737, 6.019, 23.45], [8.774, 7.771, 25.403], [3.489, 6.014, 23.45], [2.231, 9.521, 25.031], [3.487, 2.522, 23.455], [4.894, 4.263, 23.941], [2.201, 1.226, 20.737], [6.011, 6.012, 23.65], [3.476, 6.768, 18.241], [3.56, 6.198, 20.212], [7.465, 6.191, 20.402], [0.261, 6.344, 12.254], [-0.121, 7.845, 21.753], [10.145, 4.808, 15.426], [1.62, 6.03, 21.314], [0.231, 8.068, 16.66], [8.289, 4.109, 18.015], [2.054, 5.044, 15.237], [1.642, 2.804, 16.013], [6.014, 3.746, 9.859], [3.738, 6.394, 13.746], [9.89, 2.917, 16.968], [4.662, 8.029, 15.103], [10.215, 7.718, 18.844], [8.86, 7.111, 15.589], [2.911, 1.012, 15.045], [0.036, 5.66, 19.692], [6.853, 6.42, 12.022], [2.613, 7.103, 16.182], [5.468, 7.737, 21.757], [4.225, 2.08, 16.664], [8.111, 0.341, 18.769], [7.502, 0.334, 21.175], [0.164, 2.071, 11.836], [6.011, 3.682, 17.892], [6.433, 1.507, 17.949], [5.747, 4.226, 15.788], [4.605, 8.312, 17.467], [2.988, 4.856, 17.458], [6.564, 7.271, 15.98], [9.313, 0.742, 16.708]]}, "notes_on_the_results": {"known_limit": "Where our DFT code holds a lanthanide's 4f shell in the core, it uses pslibrary's PAW files with an added f projector. That projector was set by agreement with VASP, so a repeat in VASP isn't wholly independent. "}, "run_times": ["melt and quench of 2 cells with the learned potential PET-MAD, 64 runs (174 atoms): 2,109 to 6,602 s each on 4 vCPUs (AMD EPYC, Intel Xeon).", "r²SCAN relaxation in our DFT code, 126 runs (174 atoms): 210 to 1,578 s each on 16 vCPUs (AMD EPYC, Intel Xeon).", "HSE06 single point in our DFT code, 4 runs (174 atoms): 785 to 1,140 s each on 16 vCPUs (AMD EPYC, Intel Xeon)."]}